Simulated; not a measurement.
{"formula": "Sb2S3", "space_group": "P2_1/m", "property": "dielectric response", "method": {"name": "r²SCAN perturbation theory for the field, and r²SCAN+rVV10 finite displacements for the vibrations, at 0 K", "program": "dft", "known_error": "In our tests against measurements, in r²SCAN, electronic permittivities of main-group and closed-shell compounds were typically 4% too high (65 crystals)."}, "notes": ["In our tests on crystals that have gaps under 1.5 eV and no Pb or Bi, the electronic permittivity was up to 40% off.", "The indices and the reflectance, at normal incidence, hold well below the gap and above the vibrations, and the polarisability is by Clausius and Mossotti's relation. A single permittivity is a mean over directions, and the single index and the reflectance follow from the mean electronic permittivity. The principal indices are listed lowest first, and the birefringence is their spread.", "Tensors have x along a and y in the plane of a and b, and a Born tensor is that of the atom at its site's listed position, with a row for each direction of the field. An element's sites are numbered in the structure's order.", "The listed frequencies are harmonic, at Γ and transverse, with each degenerate set given once, and a negative one is imaginary. Stability away from Γ wasn't calculated.", "The values leave out spin–orbit coupling.", "The remaining notes are on the crystal's structure and ground state.", "Without spin–orbit coupling, a narrow gap in r²SCAN+rVV10 of a compound of Sb, Te, Hg or Tl can be too wide as well as too narrow."], "caution": "Some of these results are doubtful; see the notes after them.", "values": {"static_permittivity": null, "electronic_permittivity": 13.3, "ionic_permittivity": null, "refractive_index": 3.65, "principal_refractive_indices": [2.732, 3.811, 4.249], "birefringence": 1.516, "reflectance_below_the_gap": 0.325, "electronic_polarisability_Å3_per_formula_unit": 24.2, "static_permittivity_tensor": null, "electronic_permittivity_tensor": [[12.1, 0, -3.36], [0, 18.1, 0], [-3.36, 0, 9.92]], "born_charges_e": [{"site": "Sb1", "mean": 5.25, "tensor": [[3.1, 0, -2.17], [0, 7.5, 0], [-0.14, 0, 5.15]]}, {"site": "Sb2", "mean": 5.14, "tensor": [[5.4, 0, -1.99], [0, 7.39, 0], [-2.62, 0, 2.63]]}, {"site": "S1", "mean": -4.37, "tensor": [[-4.27, 0, 1.4], [0, -7.03, 0], [2.37, 0, -1.82]]}, {"site": "S2", "mean": -3.18, "tensor": [[-2.92, 0, 1.28], [0, -4.04, 0], [0.62, 0, -2.59]]}, {"site": "S3", "mean": -2.83, "tensor": [[-1.3, 0, 1.48], [0, -3.83, 0], [-0.23, 0, -3.37]]}], "infrared_active_frequencies_cm-1": [-100, 34, 66, 76, 109, 172, 177, 220, 237, 260, 302, 337], "permittivity_that_each_adds": null, "other_optical_frequencies_cm-1": [-42, 35, 50, 97, 132, 146, 165, 166, 207, 216, 226, 232, 258, 309, 336], "highest_polar_longitudinal_frequency_cm-1": 341}, "measured": ["Measured on Sb2S3 (phase not stated): electronic permittivity 9.5 (single crystal, along c, 90 K, far-infrared reflectivity).", "Measured on Sb2S3 (Pnma): electronic permittivity 7.2 (in the basal plane, 320 K, infrared reflectance).", "Measured on Sb2S3 (Pnma): refractive index 3.308 (at 1550 nm, crystalline state, ellipsometry).", "Measured on Sb2S3 (amorphous): refractive index 2.943 (at 800 nm, ellipsometry).", "Measured on Sb2S3 (stibnite, Pnma): size of the birefringence 0.75 (single crystal, at 589 nm, difference of two measured principal indices).", "Measured on Sb2S3 (stibnite, Pnma): size of the birefringence 0.61 (single crystal, at 610 nm, difference of two measured principal indices)."], "structure": {"cell": {"a": 7.884, "b": 3.828, "c": 8.368, "beta": 93.94}, "sites": [["Sb", "2e", 0.0416, 0.25, 0.199], ["Sb", "2e", 0.597, 0.25, 0.3232], ["S", "2e", 0.1519, 0.25, 0.6528], ["S", "2e", 0.6405, 0.25, 0.6173], ["S", "2e", 0.8145, 0.25, 0.975]], "relaxed_in": "r²SCAN+rVV10", "starting_structure": "a calculated one from the Alexandria database"}, "ground_state": {"method": "r²SCAN+rVV10", "program": "dft", "energy_above_hull_meV_per_atom": 56, "magnetic_order": "none"}, "notes_on_the_results": {"notes": ["Light that passes straight through the layers has indices of 3.773 and 4.249, which differ by 0.476. The least direct gap is only 1.22 eV in r²SCAN, whose gaps are usually too narrow, so the electronic permittivity and the figures that follow from it may be too large. In our tests r²SCAN's ε∞ was 7% above measurement in GaAs, but 29% in Cu₂O, whose band edge has d states.", "The static permittivity is too unsure to count as a result. A vibration at Γ is imaginary, at 100i cm⁻¹, so in r²SCAN+rVV10 the crystal would distort, unless zero-point motion or heat holds it. The ions' response holds only at a minimum. Moving the atoms along the vibration at 100i cm⁻¹ would lower the space group to P2_1. From the electrons and the real vibrations alone, the static permittivity would be 20.4 along b, and from 11.0 to 152 in the plane of a and c, with a mean of 61.2.", "The lowest optical vibration's kinetic energy is 73% S and 27% Sb, and the highest one's 82% S and 18% Sb.", "By site, the lowest vibration's kinetic energy is 41% S1, 19% S2, 16% Sb1, 13% S3 and 11% Sb2.", "The structure's symmetry forbids piezoelectricity.", "The remaining notes are on the crystal's structure and ground state.", "The crystal lies 56 meV per atom above another structure of this formula, one from the Materials Project in space group Pnma, whose strongest bonds, judged by their lengths, form chains."]}, "run_times": {"this_property": ["r²SCAN+rVV10 finite-difference Γ-point phonons with their ground state (10 atoms, 90 k-points): 72 s on 16 vCPUs (AMD EPYC).", "r²SCAN DFPT permittivity and Born charges with their ground state (10 atoms, 90 k-points, 432-point k-mesh for the density and further k-points of its own for the field's response): 63 s on 16 vCPUs (AMD EPYC).", "Together these used 36 vCPU-minutes."]}}